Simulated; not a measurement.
{"formula": "RaPbSi2O6", "space_group": "Cmcm", "property": "lattice thermal conductivity", "of": {"temperature_K": 300}, "method": {"name": "the phonons' Boltzmann equation with three-phonon, four-phonon and isotope scattering, and wave-like tunnelling between branches, on forces from r²SCAN", "program": "The DFT code, and phono3py 4.13, with our own scripts for the force constants, the four-phonon rates and the isotopes' scattering", "known_error": "In our test of r²SCAN near 300 K on 7 crystals with such strongly damped phonons, it was typically a factor of 1.4 from the measured value, and mostly too low. Our first tests had four-phonon rates from the quartic constants alone. With this record's method, on r²SCAN's or r²SCAN+rVV10's forces from the DFT code, 68 crystals' conductivities near 300 K lay a median of 12% above their measured values, and missed them by a factor of 1.3 on average. Most of those have no molecular ion."}, "notes": ["The crystal is taken as perfectly ordered, and any mixing of its elements on one kind of site, as in a solid solution, would usually lower the conductivity, and greatly if their masses differ widely.", "The conductivity is a mean over directions, for the perfect lattice as it is at 0 K, whether or not that survives to this temperature.", "The force constants were fitted to the forces in 70 randomly displaced supercells, with Born charges found by perturbation theory with r²SCAN.", "The strongest bonds set the cubic forces' share, which says little of a loosely held atom.", "The carriers' medians are weighted by the heat that each mode carries, and that of the free path needn't be the product of the other two. These medians follow whichever modes still carry the heat, so more scattering can raise them.", "The carriers' speed along a direction is only its part that way, and the figures that name no direction are of the mean.", "Branches are counted from the lowest at each wavevector.", "The phonons' mesh has 378 wavevectors, and a listed mode's share of the heat is that of all its equivalent wavevectors together. The modes nearest Γ also stand for the longer waves that the mesh misses, so their shares, and those of the lowest frequencies, depend on the mesh. The four-phonon rates are sampled at random, so the lifetime and share of a mode that is scattered mostly that way can be far off.", "Tunnelling between branches is in the conductivity, and is left out of the shares of the heat and of the medians.", "An element's sites are numbered in the order in which the structure lists them.", "Ra is taken as one isotope, and the defects that radioactive decay leaves in a real crystal, which lower its conductivity, are left out.", "Wavevectors q are in the reciprocal axes of the conventional cell. After ≡ comes the shortest equivalent one.", "The vibrations are calculated without spin–orbit coupling, which can shift them with such heavy atoms.", "The remaining notes are on the crystal's structure and ground state.", "Nearly all the compounds of Ra from which the hull is built are copies of like elements' compounds, so a missing competing phase is likelier than usual.", "The gap in r²SCAN is typically 20 to 30% too narrow, by our tests.", "With spin–orbit coupling a gap in r²SCAN is usually too narrow, so it needn't be nearer the real one than the gap without."], "caution": "Some of these results are doubtful; see the notes after them.", "values": {"conductivity_W_per_m_K": 1.8, "conductivity_by_axis_W_per_m_K": {"a": 1.7, "b": 1.0, "c": 2.6}, "isotopically_pure_conductivity_W_per_m_K": 1.8, "conductivity_in_100_nm_grains_W_per_m_K": 1.5, "conductivity_by_axis_within_one_100_nm_grain_W_per_m_K": {"a": 1.4, "b": 0.85, "c": 2.3}, "frequency_below_which_heat_is_carried_in_100_nm_grains_cm-1": {"50%": 83, "90%": 603}, "percent_of_heat_by_the_lowest_three_branches_in_100_nm_grains": 40, "lattice_thermal_diffusivity_mm2_per_s": 0.98, "isochoric_heat_capacity_MJ_per_m3_K": 1.82, "heat_carriers": {"median_free_path_nm": 3.2, "median_speed_km_per_s": 2.2, "median_lifetime_ps": 2.3, "percent_of_heat_capacity_that_carries_half_the_heat": 3.7}, "heat_carriers_along_the_best_direction": {"median_speed_km_per_s": 2.0, "median_lifetime_ps": 1.0, "percent_of_heat_capacity_that_carries_half_the_heat": 4.1}, "heat_carriers_along_the_worst_direction": {"median_speed_km_per_s": 1.6, "median_lifetime_ps": 8.8, "percent_of_heat_capacity_that_carries_half_the_heat": 0.2}, "frequency_below_which_heat_is_carried_cm-1": {"50%": 57, "90%": 569}, "percent_of_heat_by_frequency_cm-1": {"0 to 100": 62, "100 to 200": 8, "200 to 300": 6, "300 to 400": 5, "400 to 500": 7, "500 to 600": 3, "600 to 700": 3, "700 to 800": 2, "over 800": 3}, "percent_of_heat_by_branch": {"1": 15, "2": 21, "3": 13, "4": 2, "5": 1, "6": 1, "7 to 60": 47}, "modes_that_carry_the_most_heat": [{"branch": 3, "at": "q = (0, 0, 1/7)", "equivalent_wavevectors": 2, "frequency_cm-1": 34, "speed_km_per_s": 4.8, "lifetime_ps": 15, "percent_of_heat": 2.9}, {"branch": 3, "at": "q = (1/9, 0, 0)", "equivalent_wavevectors": 2, "frequency_cm-1": 32, "speed_km_per_s": 4.4, "lifetime_ps": 16, "percent_of_heat": 2.7}, {"branch": 2, "at": "q = (0, 0, 1/7)", "equivalent_wavevectors": 2, "frequency_cm-1": 16, "speed_km_per_s": 2.4, "lifetime_ps": 49, "percent_of_heat": 2.4}, {"branch": 2, "at": "q = (1/9, 0, 1/7)", "equivalent_wavevectors": 4, "frequency_cm-1": 29, "speed_km_per_s": 2.7, "lifetime_ps": 21, "percent_of_heat": 2.2}, {"branch": 2, "at": "q = (1/9, 1/3, 0)", "equivalent_wavevectors": 4, "frequency_cm-1": 27, "speed_km_per_s": 2.5, "lifetime_ps": 22, "percent_of_heat": 2.1}, {"branch": 2, "at": "q = (1/9, 0, 0)", "equivalent_wavevectors": 2, "frequency_cm-1": 16, "speed_km_per_s": 2.2, "lifetime_ps": 48, "percent_of_heat": 2.0}, {"branch": 1, "at": "q = (1/9, 0, 0)", "equivalent_wavevectors": 2, "frequency_cm-1": 11, "speed_km_per_s": 1.7, "lifetime_ps": 72, "percent_of_heat": 1.9}, {"branch": 2, "at": "q = (0, 1/3, 0)", "equivalent_wavevectors": 2, "frequency_cm-1": 17, "speed_km_per_s": 2.3, "lifetime_ps": 38, "percent_of_heat": 1.9}], "heat_capacity_weighted_anharmonic_linewidth_percent_of_frequency": 4.6, "cubic_forces_at_classical_thermal_displacements_percent_of_harmonic": 13, "four_phonon_percent_of_heat_carrying_phonons_scattering": 18, "tunnelling_percent_of_conductivity": 21}, "structure": {"cell": {"a": 5.562, "b": 15.816, "c": 7.363}, "sites": [["Ra", "4c", 0, 0.2813, 0.25], ["Pb", "4c", 0, 0.5735, 0.25], ["Si", "8f", 0, 0.102, 0.5301], ["O", "4a", 0, 0, 0], ["O", "4c", 0, 0.8791, 0.25], ["O", "16h", 0.241, 0.1443, 0.05]], "relaxed_in": "r²SCAN", "starting_structure": "a guess, made by putting other elements into another crystal's structure, with its cell estimated from like compounds, by learned potentials and a fit to DFT's volumes"}, "ground_state": {"method": "r²SCAN", "program": "dft", "energy_above_hull_meV_per_atom": 0, "magnetic_order": "none"}, "notes_on_the_results": {"notes": ["The isotopes' scattering is by Tamura's formula, with each atom's density of modes from our own sum over 16,666 wavevectors, in place of phono3py's widths.", "The four-phonon rates are our own sum of the golden rule. Beside the quartic constants, their amplitude has the cubic ones in second order, which cancel much of the quartic term where stiff bonds swing.", "Resonances, which the three-phonon rates already count, are subtracted from the four-phonon ones, and a rate that then falls below zero is set to zero.", "The conductivity along b may not be converged, since the mesh of phonons has no more wavevectors along b than the coarser one that checks it.", "The value along a is rough, since in the relaxation-time approximation it changes by 27% between a coarser mesh of phonons and this one.", "The conductivity would be 25% higher without four-phonon scattering, and unchanged in the relaxation-time approximation.", "Our own correction for the longest sound waves, which phono3py's mesh samples poorly, gives 9% of the conductivity.", "The grains' walls are taken to scatter every phonon. The conductivity in grains includes 0.38 W/(m K) of tunnelling, which was calculated again with the walls' scattering added to the modes' widths. The values by axis within one grain include tunnelling.", "Tunnelling isn't calculated again for the mean values without four-phonon scattering and with one isotope of each element, but is held at 0.38 W/(m K).", "By the fitted force constants, the lowest optical mode at Γ is 53 cm⁻¹, moving the atoms mostly along a, with 76% of its kinetic energy on Pb and 13% on O (11% on O3); and the lowest mode of the waves that double the cell, at the zone-boundary point q = (1, 0, 0) ≡ (0, 1, 0), is 28 cm⁻¹, moving the atoms mostly along a, with 45% of its kinetic energy on Pb, 36% on Ra and 13% on O (12% on O3). Under 40 cm⁻¹ the fit can be off by tens of cm⁻¹, and can hide a weak instability. A mode can be low because its atoms are heavy, so these shares needn't show which atom is held most loosely.", "At 300 K its phonons are strongly damped. Heat then also shifts their frequencies, which is left out, and can change the value by a third or more.", "A separate calculation of its harmonic spectrum, by frozen waves, found no imaginary mode at its own wavevectors."]}, "run_times": {"this_property": ["Drawing of randomly displaced supercells: 2 s on 4 vCPUs (AMD EPYC).", "r²SCAN single point, 70 runs: from 19 s (80 atoms, 4 k-points) to 2.8 min (100 atoms, 4 k-points) on 16 vCPUs, summing to 65 min.", "r²SCAN single point, 4 runs (60 atoms, 4 k-points): 79 to 84 s each on 4 vCPUs (Intel Xeon), summing to 5.5 min.", "r²SCAN DFPT permittivity and Born charges with their ground state (20 atoms, 36 k-points, 128-point k-mesh for the field's response in a reduced basis): 4.5 min on 16 vCPUs (Intel Xeon).", "phono3py and our own script, phonon Boltzmann transport with three-phonon scattering and randomly sampled four-phonon processes, after a fit of force constants to given forces (20 atoms, 378 three-phonon q-points): 9.3 min on 16 vCPUs (Intel Xeon).", "Together these used 21 vCPU-hours."]}}